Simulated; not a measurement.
{"formula": "Hf2MnIr", "space_group": "P4/mmm", "property": "optical response and colour of a metal", "method": {"name": "r²SCAN", "program": "dft", "known_error": "In our tests on 21 metals, its reflectance near 633 nm missed the measured one by 4 percentage points in the median, but by 19 to 28 in copper, TiN and AuAl₂, and in an earlier test by 38 in VN."}, "notes": ["The spectrum is that of independent particles, without local fields or spin–orbit coupling. The free electrons' damping isn't calculated, but taken as 0.1 eV. The transitions between bands are smeared by 0.1 eV, and their lifetimes, which would smooth peaks and dips, are left out.", "A reflectance is a flat surface's at normal incidence, and the colour is that of its mirror reflection in daylight. They and ε are means over polarisations. The film is free-standing and has that mean ε, and the sunlight is AM1.5G. The sphere is far smaller than the wavelength, and a value for a range is a mean over photon energy. The dip is the lowest clear local minimum from 390 to 750 nm, and its place is only rough.", "The lowest plasmon is taken as the first energy at which ε₁ rises through zero with an ε₂ under 2, or under 5 if that zero is sharp. The strongest peak of energy loss can lie far higher. Over 8 eV ε₁ often grazes zero, so the plasmon can be many eV wide, and another zero could have counted. Its energy hasn't been tested against measurement."], "caution": "The crystal's structure or ground state is in some doubt; see the notes after the results.", "structure": {"cell": {"a": 3.198, "c": 6.406}, "sites": [["Hf", "2g", 0, 0, 0.2373], ["Mn", "1c", 0.5, 0.5, 0], ["Ir", "1d", 0.5, 0.5, 0.5]], "relaxed_in": "r²SCAN", "starting_structure": "a calculated one from the Open Quantum Materials Database"}, "values": {"unscreened_plasma_energy_of_free_electrons_eV": 2.83, "least_unscreened_plasma_energy_over_polarisations_eV": 2.17, "polarisation_of_plasmon_and_onset": "across c", "lowest_plasmon_eV": 15.61, "interband_onset_eV": null, "reflectance_percent": {"450 nm": 54, "550 nm": 48, "633 nm": 48, "650 nm": 48}, "permittivity_at_633_nm": {"ε1": 9.9, "ε2": 19}, "dip_in_reflectance": {"wavelength_nm": 640, "reflectance_percent": 48}, "interband_ε2": {"0.5 eV": 66, "0.75 eV": 40, "1 eV": 30, "1.25 eV": 27, "1.5 eV": 24, "2 eV": 19, "3 eV": 23, "5 eV": 9.9}, "colour_CIELAB": {"L*": 75, "a*": 1, "b*": -5, "C*": 5}, "sunlight_absorbed_by_an_opaque_piece_percent": 46, "daylight_through_a_10_nm_film_percent": 21, "width_of_hyperbolic_range_eV": 0.0, "absorption_of_a_small_sphere_in_water_um2_per_um3": {"400 to 700 nm": 9.2, "700 to 1350 nm": 4.8}, "mean_interband_ε2_from_800_to_2500_nm": 34}, "ground_state": {"method": "r²SCAN", "program": "dft", "energy_above_hull_meV_per_atom": 57, "magnetic_order": "none"}, "notes_on_the_results": {"notes": ["The free electrons' plasma energy is 2.83 eV (3.1 across c and 2.2 along c). The plasmon is given for light polarised across c, where the crystal conducts best. That polarisation's ε₁ first rises through zero at 1.06 eV, but with an ε₂ of 32 that is too damped to count as a plasmon. The lowest zero that is sharp, or has little loss, is the plasmon at 15.61 eV.", "Up to 8 eV, the mean ε₂ of the transitions between bands has local peaks of 25 at 2.8 eV and 13 at 6.1 eV. For light polarised across c, the ε₂ of the transitions between bands is already over 1 at 0.3 eV, the lowest energy that is looked at, so no onset is given. A clear window, in which it stays under 1 just above the plasmon, is looked for only where the plasmon lies under 5 eV.", "Between 0.5 and 5 eV, a small sphere of it in water absorbs with its most prominent peak at 4.85 eV, where its cross-section for each volume is 49 μm² per μm³ and ε is −0.89 + 9.3i for the polarisation that absorbs most. The sphere's plasmon needs ε₁ near −3.5 and a small ε₂.", "From 0.62 eV to 1.06 eV, ε₁ is negative for one polarisation and positive for another, and that is the widest of several such stretches. But to count as hyperbolic it has to be larger in size than ε₂ in both, and no such range is 0.05 eV wide. Within that stretch it comes nearest at 0.69 eV, where ε is −5.9 + 52i across c and 4.2 + 33i along c.", "The remaining notes are on the crystal's structure and ground state.", "Another structure of this formula, one from the Materials Project in space group Fm-3m, lies 17 meV per atom below the crystal."]}, "run_times": {"this_property": ["r²SCAN single point with independent-particle optics (4 atoms, 968 k-points, 484-point k-mesh for the optics, 84 bands, k·p interpolation between the k-points): 64 s on 4 vCPUs (Intel Xeon)."]}}